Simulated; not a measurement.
{"formula": "CaTe3O8", "space_group": "C2/c", "property": "point defect", "of": {"defect": "interstitial H"}, "method": {"name": "HSE06 supercell at one k-point, with the atoms held where r²SCAN left them after a search in PBEsol, and corrected for its size", "program": "VASP 6.6.1, with our DFT code for the band gap and the permittivities, and pydefect 0.10.1 for the correction", "known_error": "This sort of defect wasn't checked systematically, but donors' levels deeper than 0.1 eV were 0.3 eV from measured ones on average, and anion vacancies' 0.5 eV."}, "notes": ["Charges from +1 to −1 were calculated, in a supercell of 72 atoms whose images lie 10.0 Å apart. There, at one mean-value k-point, away from Γ, VASP relaxed twelve defect structures with PBEsol, and then, with r²SCAN, the best at each charge that the defect held. A relaxation stops, often at its first step in the second functional, once it is predicted to gain under 4 meV more in the first or 8 meV in the second, and that gain is counted. One that runs out of steps may have up to 50 meV left. The size correction (after Kumagai and Oba) uses a static permittivity of 12 to 32 by axis.", "Only its likeliest places were calculated, so a lower one may have been missed. Only the nearest neighbours are listed, so longer bonds may be left out.", "The remaining notes are on the crystal's structure and ground state.", "The gap in r²SCAN is typically 20 to 30% too narrow, by our tests."], "caution": "Some of these results are doubtful; see the notes after them.", "values": {"host_band_gap_eV": 3.7, "stable_charges": null, "transition_levels": [{"charges": "+1/-1", "above_valence_band_eV": null, "below_conduction_band_eV": null}]}, "structure": {"cell": {"a": 12.58, "b": 5.693, "c": 10.031, "beta": 115.74}, "sites": [["Ca", "4e", 0, 0.4382, 0.25], ["Te", "4a", 0, 0, 0], ["Te", "8f", 0.2161, 0.0881, 0.858], ["O", "8f", 0.0804, 0.2181, 0.6619], ["O", "8f", 0.0989, 0.2415, 0.118], ["O", "8f", 0.1047, 0.0917, 0.4078], ["O", "8f", 0.1842, 0.3954, 0.9104]], "relaxed_in": "r²SCAN", "starting_structure": "a measured one from the Crystallography Open Database"}, "ground_state": {"method": "r²SCAN", "program": "our DFT code", "energy_above_hull_meV_per_atom": 0, "magnetic_order": "none"}, "notes_on_the_results": {"notes": ["VASP then ran HSE06 on two of the defect's structures and on the perfect cell, with the atoms held. Those are the states that were stable in r²SCAN or might become so, and the hybrid hasn't tested any other charge. The valence-band top is the perfect cell's highest level, moved by r²SCAN's step from its k-point to the true top, and the gap of 3.7 eV is HSE06's by our DFT code. These values leave out spin–orbit coupling, which narrows the ground state's gap by 0.04 eV.", "As the Fermi level rises through the gap, the defect's charge seems to go from +1 to −1. (+1/−1) isn't settled: at a charge of 0, the search for a trapped electron found only one that has at most a quarter of its orbital on any one atom, and whose depth this method can't give. Such a carrier can still be a small polaron that one atom shares with its neighbours. By r²SCAN or r²SCAN+rVV10, with the self-interaction taken out, most that we examined had over two thirds of their orbital on seven atoms. Whatever that state's energy, the charges +1 and −1 cross 2.60 eV above the valence-band top and 1.09 eV below the conduction-band bottom, so the donor level is at least that deep. The charge of −1 may not be stable at all, since the state at a charge of 0 may lie lower.", "Counting from the valence-band top, the study from r²SCAN's energies, in the same gap, has (+1/−1) unsettled at 2.65 eV.", "At a charge of +1, it has 1 O at 0.97 Å. At a charge of −1, it has 1 O at 0.98 Å, and one O atom has moved 0.9 Å away from it.", "HSE06 often makes so wide a gap too narrow, by a few tenths of an eV or, in the widest, by over 2 eV, so levels may lie further from one edge or both than is given, and one just inside the true gap may be missed.", "The remaining notes are on the crystal's structure and ground state.", "An estimate puts this formula's other structure higher. It rests on a stored DFT result in our DFT code's r²SCAN+rVV10, shifted by a fit to the scale of our DFT code's r²SCAN. Only the shift depends on a structure that a learned potential relaxed."]}, "run_times": {"this_property": ["Our DFT code, r²SCAN single point (24 atoms, 30 k-points): 16 s on 4 vCPUs (Intel Xeon).", "Our DFT code, HSE06 single point with band energies (24 atoms, 30 k-points, bands at 7 k-points): 4.0 min on 16 vCPUs (AMD EPYC).", "Our DFT code, r²SCAN single point with band energies (24 atoms, 60 k-points, bands at 4 k-points): 22 s on 4 vCPUs (AMD EPYC).", "Our DFT code, r²SCAN DFPT Γ-point phonons, permittivity and Born charges with their ground state (24 atoms, 30 k-points, further k-points of its own for the field's response): 2.4 min on 4 vCPUs (Intel Xeon 6975P-C).", "pydefect, finite-size charge corrections, 22 runs: 2 to 4 s each on 4 vCPUs, summing to 55 s.", "Its runs, timed or not, include those on the perfect crystal, and the semilocal search for the defect's structures."]}}